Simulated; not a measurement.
{"formula": "Rb2Pb2Te2Se", "space_group": "C2/m", "property": "band gap", "method": {"name": "HSE06, without phonons or spin–orbit coupling, but for the values that name the coupling", "program": "dft", "known_error": "In our tests on 56 compounds of Tl, Pb or Bi, HSE06 without spin–orbit coupling missed the measured gap by 0.5 eV on average, and was usually too wide."}, "notes": ["HSE06's band edges were sought on its k-mesh, at points where the ground state's bands lie at or near their edges, and where its own levels pointed to a narrower gap. So a place that symmetry doesn't fix is usually taken from those bands, and is only rough.", "The change that spin–orbit coupling makes to the gap is from HSE06 made self-consistent with it.", "The gap with the coupling is the one to compare with measurement.", "In our tests on 16 gaps under 4 eV, HSE06 with the coupling was 0.2 eV narrower than measured on average, and it can be 1 eV narrower in an ionic crystal.", "Coordinates of k are in the reciprocal axes of the conventional cell."], "values": {"band_gap_eV": 1.35, "gap_type": "indirect", "valence_top_at": "near k = (1, 0.11, 0)", "conduction_bottom_at": "zone-boundary point k = (1, 0, 0)", "least_direct_gap_eV": 1.42, "least_direct_gap_at": "zone-boundary point k = (1, 0, 0)", "band_gap_with_spin_orbit_eV": 0.8, "least_direct_gap_with_spin_orbit_eV": 0.97}, "structure": {"cell": {"a": 16.244, "b": 4.899, "c": 8.491, "beta": 119.54}, "sites": [["Rb", "4i", 0.4627, 0, 0.2376], ["Pb", "4i", 0.1949, 0, 0.2832], ["Te", "4i", 0.1583, 0, 0.6023], ["Se", "2a", 0, 0, 0]], "relaxed_in": "r²SCAN+rVV10", "starting_structure": "a calculated one from the Alexandria database"}, "ground_state": {"method": "r²SCAN+rVV10", "program": "dft", "energy_above_hull_meV_per_atom": 76, "band_gap_eV": 1.12, "band_gap_with_spin_orbit_eV": 0.61, "magnetic_order": "none"}, "notes_on_the_results": {"notes": ["At their nearest, the two edges' k-points lie 0.14 Å⁻¹ apart."]}, "run_times": {"this_property": ["HSE06 single point with band energies, 2 runs (7 atoms): 13 s (16 k-points, bands at 3 k-points) and 20 s (48 k-points, bands at 6 k-points) on 16 vCPUs (Intel Xeon).", "HSE06+SOC single point with band energies (7 atoms, 16 k-points, bands at 3 k-points): 81 s on 16 vCPUs (Intel Xeon).", "Together these used 30 vCPU-minutes."]}}